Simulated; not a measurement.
{"formula": "GdScO3", "space_group": "R-3", "property": "refractive index and optical absorption", "method": {"name": "r²SCAN by independent particles, moved to HSE06's gap, without excitons, local fields, phonons or spin–orbit coupling", "program": "dft", "known_error": "We have no test on magnets, and in our tests on 54 other crystals with direct gaps over 1.2 eV, it missed the refractive index measured below the gap by 3% on average."}, "notes": ["In a magnet one shift for all transitions is crude, and those within an ion's own shell, which colour many such crystals, are missing. r²SCAN misplaces the f levels of Gd, so the transitions from or to them are unreliable.", "Coordinates of k are in the reciprocal axes of the conventional cell.", "The remaining notes are on the crystal's structure and ground state.", "The gap in r²SCAN is typically 20 to 30% too narrow, by our tests.", "r²SCAN can choose the wrong magnetic order, or give one to a crystal that really has none."], "structure": {"cell": {"a": 5.583, "c": 14.856}, "sites": [["Gd", "6c", 0, 0, 0.1352], ["Sc", "6c", 0, 0, 0.3509], ["O", "18f", 0.0266, 0.3072, 0.2539]], "relaxed_in": "r²SCAN", "starting_structure": "a calculated one from the Open Quantum Materials Database"}, "values": {"refractive_index_at_long_wavelengths": 1.99, "electronic_permittivity": 3.97, "refractive_index_at_589_nm": 2.03, "refractive_index_at_589_nm_by_polarisation": {"across c": 2.05, "along c": 1.99}, "birefringence_at_long_wavelengths": 0.049, "birefringence_at_589_nm": 0.052, "abbe_number": 41, "onset_of_direct_absorption_at_1_per_μm_eV": 6.16, "onset_above_band_gap_eV": 0.17, "onset_of_direct_absorption_at_10_per_μm_eV": 6.27, "direct_absorption_at_589_nm_per_μm": 0, "efficiency_of_an_ideal_solar_cell_0.5_μm_thick_by_direct_absorption_percent": 0.0}, "measured": ["Measured on GdScO3 (Pnma): refractive index 2.17 (film, ellipsometry at 400 nm)."], "ground_state": {"method": "r²SCAN", "program": "dft", "energy_above_hull_meV_per_atom": 73, "magnetic_order": "antiferromagnetic"}, "notes_on_the_results": {"notes": ["Every transition is moved up by 1.33 eV, which makes the least direct gap 6.16 eV, as in HSE06. The band gap in HSE06 is 5.99 eV, and without phonons nothing is absorbed between the two.", "The transition across r²SCAN's least direct gap, at a point near k = (0.04, 0.43, 0.19), is weak: its Kane energy 2|p|²/m is 0.06 eV, as a mean over polarisations (0.01 across c and 0.16 along c). The first transition at that point whose mean Kane energy is 1 eV or more lies 1.62 eV higher.", "Up to 13 eV, the mean ε₂, smoothed, has peaks of 5.6 at 7.9 eV, 6.5 at 10.0 eV and 4.7 at 11.7 eV.", "The onsets share the error of HSE06's gap. In our tests on crystals other than halides to which it gave 4 to 6 eV, HSE06 missed 14 measured band gaps by 0.4 eV on average, nearly always too narrow, and 28 edges of absorption by as much, either way.", "The remaining notes are on the crystal's structure and ground state.", "The crystal lies 73 meV per atom above another structure of this formula, a measured one (COD 1539552) in space group Pnma."]}, "run_times": {"this_property": ["HSE06 single point with band energies (10 atoms, 50 k-points, bands at 5 k-points, spin-polarised): 53 s on 16 vCPUs (AMD EPYC).", "r²SCAN single point with independent-particle optics, 2 runs (10 atoms, 7×7×7 k-mesh, spin-polarised): 35 s (1 k-point for the optics, 54 empty bands) and 4.1 min (64 empty bands) on 16 vCPUs (AMD EPYC).", "Together these used 89 vCPU-minutes."]}}